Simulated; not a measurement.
{"formula": "MgTi2CoIr2Al2", "space_group": "P-4m2", "property": "Mössbauer parameters", "of": {"nucleus": "193Ir"}, "method": {"name": "r²SCAN", "program": "dft", "known_error": "These runs use the DFT code's usual PAW data, as the ground state did."}, "notes": ["The hyperfine field rests on the calculated magnetic order, leaves out its orbital and dipolar parts, which can be as large, and isn't given as a value. It has hardly been tested at this nucleus, and may be several times off.", "Spin–orbit coupling is left out, which can move the gradients at and beside Ir. In our tests it moved some heavy elements' by next to nothing, and Bi's in Bi₂Se₃ by over half.", "The gradients are those of the magnetic state, whose order, uneven filling of the orbitals or slight distortion can give a site a gradient or an asymmetry that the structure's symmetry forbids.", "The remaining notes are on the crystal's structure and ground state.", "r²SCAN puts the magnetic metals Cr, Fe and Co too low in energy beside many of their compounds, so one that has been made can seem unstable, most of all where that element is among its competing phases.", "r²SCAN can give a metal moments that are too large, or that the real one lacks, and can choose the wrong order."], "values": {"sites": {"Ir1": {"isomer_shift_mm_per_s": 1.04, "quadrupole_splitting_mm_per_s": 2.14, "Vzz_1e21_V_per_m2": 13.9, "asymmetry": 0, "Vzz_axis": "along c", "contact_hyperfine_field_T": null}, "Ir2": {"isomer_shift_mm_per_s": 1.33, "quadrupole_splitting_mm_per_s": -2.2, "Vzz_1e21_V_per_m2": -14.3, "asymmetry": 0, "Vzz_axis": "along c", "contact_hyperfine_field_T": null}}, "mean_isomer_shift_mm_per_s": 1.18}, "structure": {"cell": {"a": 4.31, "c": 6.158}, "sites": [["Mg", "1a", 0, 0, 0], ["Ti", "2g", 0, 0.5, 0.2609], ["Co", "1c", 0.5, 0.5, 0.5], ["Ir", "1b", 0.5, 0.5, 0], ["Ir", "1d", 0, 0, 0.5], ["Al", "2g", 0, 0.5, 0.7382]], "relaxed_in": "r²SCAN", "starting_structure": "a calculated one from the Open Quantum Materials Database"}, "ground_state": {"method": "r²SCAN", "program": "dft", "energy_above_hull_meV_per_atom": 38, "magnetic_order": "antiferromagnetic"}, "notes_on_the_results": {"notes": ["The parameters are for atoms at rest. Velocities are for the γ ray of 73 keV. The splitting has the sign of eQVzz, for the ground level's tabulated quadrupole moment Q of +751 mb (Stone, IAEA, INDC(NDS)-0833, 2021). A site's number counts its element's sites in the structure's order.", "At Ir1 the calculation gives a contact hyperfine field of size 24.6 T.", "At Ir2 the calculation gives a contact hyperfine field of zero.", "By Löwdin's projections in the DFT code, Ir1's d orbitals hold 8.13 electrons, and dxy + dx²−y² − (dxz + dyz)/2 − dz² is +0.05, with z along the axis of Vzz; Ir2's d orbitals hold 8.09 electrons, and dxy + dx²−y² − (dxz + dyz)/2 − dz² is −0.04, with z along the axis of Vzz. These counts move charge from anions to cations, so they compare only between sites with like neighbours, and to about 0.03 electron. A positive imbalance makes Vzz more positive, but uneven p orbitals, which aren't counted, often outweigh it.", "The isomer shift is against Ir metal, from the density at the nucleus by a straight line that is fitted to the measured shifts of 7 sites. So few sites make the known error itself unsure, and five of them are complex ions, which we calculated in salts of our own choice."]}, "run_times": {"this_property": ["r²SCAN single point with electric field gradients (16 atoms, 864 k-points, spin-polarised): 3.0 min on 16 vCPUs (Intel Xeon).", "r²SCAN single point with electric field gradients on a coarser k-mesh as a check (16 atoms, 392 k-points, spin-polarised): 8.6 min on 4 vCPUs (Intel Xeon).", "r²SCAN single point (16 atoms, 384 k-points, spin-polarised): 60 s on 16 vCPUs (AMD EPYC).", "Together these used 99 vCPU-minutes."]}}